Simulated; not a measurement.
{"step": "CH3C(O)CHCCH* → CH2C(O)CHCCH* + H*", "face": "IrAl(110)", "about": "Part of a network of reactions for the thermal atomic layer deposition of IrAl on itself. The slab was cut from the crystal at rev-vdW-DF2's lattice (a = 3.006 Å), and is 6.5 Å thick, with its lowest 50% of atoms held and Al and Ir outermost. In rev-vdW-DF2 it had the lowest surface energy, by only 1 to 3%, of 8 endings of 5 low-index faces that aren't polar, each in its smallest cell, at chemical potentials midway between those of the film's equilibria with its two neighbouring solids. In rev-vdW-DF2's tests of this slab with Cl, CO and an adatom, a finer k-mesh than the energies' moved an energy of adsorption by up to 0.04 eV (2.2%), a wider cell (where the site was the same) by 0.02 eV (1.0%), and more held layers by 0.08 eV (4.1%), where the percentages are of those energies' mean size.", "method": "Plane-wave PAW DFT in our DFT code. rev-vdW-DF2 made the structures and vibrations, from starts that learned potentials proposed, and r²SCAN+rVV10, optB88-vdW and RPBE are single points on those structures. optB88-vdW is close kin to rev-vdW-DF2, so their agreement shows little, and RPBE has no dispersion, so it binds large fragments too weakly. A star marks what is adsorbed. Each fragment is alone in its cell on a clean face, where a film that grows is crowded and rough. Energies are electronic, with no zero-point energy unless they say so. The slab is Al32Ir32, with its lowest 32 atoms held, in a cell of 1.02 nm² by 25 Å, with a dipole correction. Its k-mesh is 2×2 shifted for structures and 3×3 for energies, which are extrapolated from a Gaussian smearing of 0.2 eV. Each energy had a search for lower electronic states. rev-vdW-DF2's also tested for a magnet, and the other methods have spin only where it found one. Wavenumbers are with the slab held still, so by the reduced mass the stretch of a bond to one of its atoms is too low, by up to about half where that atom is much the lighter. Reactants and products are each at their lowest found, and apart, from runs that aren't among those timed here. Atoms count as bonded within 1.22 times the sum of their covalent radii plus 0.1 Å, and hollows of different stacking aren't told apart.", "search": "The learned potential PET-MAD began 18 scans and 40 guesses with the bonds half made, and refined the lowest, which it also tried at 24 other places. Another learned potential climbed from 32 copies of the lowest tops. DFT tried 4 of the lowest paths, and a lower one may exist. Moves between sites and conformers are taken to be faster than the step. One calculator jumped between all these structures, which is the likely cause of any warning on its trajectory's energy.", "known_errors": ["Against 15 barriers of small molecules on Ru, Rh, Ir and NiAl, derived from measurements (three are those of functionals that match molecular beams, one of them RPBE), the mean absolute error was 0.41 eV (46% of the mean size) in rev-vdW-DF2, 0.50 (55%) in r²SCAN+rVV10, 0.35 (39%) in optB88-vdW and 0.16 (18%) in RPBE. On average rev-vdW-DF2 put the 7 from the gas 0.56 eV (77%) too low, the 5 splittings on the surface 0.29 eV (31%) too low and the 3 recombinations 0.28 eV (22%) too high. In rev-vdW-DF2, 29 differences between them of over 0.2 eV (0.87 on average) were 58% off, and 86% had the right sign. So rev-vdW-DF2 missed our pass mark (0.2 eV and 25%, with differences under 50% off and 85% right in sign). RPBE met it. Trends between faces are barely tested. No measured case had a halogen, a precursor or a large ligand, or was on Mo or a silicide.", "A random 162 steps were searched again on PET-MAD alone, about three times as hard and from another seed. In rev-vdW-DF2 its top was over 0.1 eV lower (about 14% of a typical barrier) in 24, and that much higher in 11. Only 10 of the lower ones were converged saddles that lead to the products, and those were at most 0.5 eV lower.", "As a test of the program alone, VASP made r²SCAN+rVV10 single points on the same structures for 1099 steps of smaller fragments without spin. Its barriers differed from our DFT code's by a mean 0.004 eV (0.6% of their mean size), and by at most 0.03."], "outcome": "The top is a saddle that was converged on DFT's forces, with a negative curvature along its mode. DFT relaxations from its two sides gave the structures before and after it. Those could stop at 0.05 eV/Å, so either may be a shelf and no true minimum.", "top_above_the_reactants_eV": {"rev-vdW-DF2": 0.95, "r²SCAN+rVV10": 1.07, "optB88-vdW": 0.99, "RPBE": 1.04, "range": "0.12 eV, 12% of their mean size (0.12 eV without RPBE)"}, "reaction_energy_eV": {"rev-vdW-DF2": -0.1, "r²SCAN+rVV10": -0.18, "optB88-vdW": 0.02, "RPBE": 0.09, "range": "0.27 eV, of values near zero (0.20 eV without RPBE)", "signs": "differ, but only by RPBE's"}, "rates": {"about": "By transition-state theory, at kT/h over the highest in free energy of the top and the two sides, with no tunnelling, diffusion or count of equivalent paths. Where two fragments meet, a constant is per site, and is to be multiplied by both coverages. The adsorbate's atoms vibrate harmonically on a rigid slab, with imaginary modes and those under 50 cm⁻¹ raised to that, which understates the entropy of what is loosely bound.", "°C": [200, 300, 400], "forward": {"rev-vdW-DF2_zero_point_change_to_the_top_eV": -0.19, "rev-vdW-DF2_prefactor_over_the_top_at_300_°C_per_s": "1.2e+12", "log10_rate_constant_per_s": {"rev-vdW-DF2": [3.9, 5.4, 6.4], "r²SCAN+rVV10": [2.7, 4.4, 5.5], "optB88-vdW": [3.5, 5.0, 6.1], "RPBE": [3.0, 4.6, 5.7], "range": [1.2, 1.0, 0.9], "range_without_RPBE": [1.2, 1.0, 0.9]}}, "backward": {"rev-vdW-DF2_zero_point_change_to_the_top_eV": -0.05, "rev-vdW-DF2_prefactor_over_the_top_at_300_°C_per_s": "3.3e+12", "log10_rate_constant_per_s": {"rev-vdW-DF2": [1.9, 3.7, 5.1], "r²SCAN+rVV10": [-0.3, 2.0, 3.6], "optB88-vdW": [2.7, 4.4, 5.6], "RPBE": [3.0, 4.7, 5.8], "range": [3.3, 2.7, 2.2], "range_without_RPBE": [3.0, 2.4, 2.0]}}}, "in_rev-vdW-DF2": {"apart": {"CH3C(O)CHCCH*": "C to 2 Al and 1 Ir (×2); O to 1 Al and 1 Ir", "CH2C(O)CHCCH*": "C to 2 Al and 1 Ir (×2); C to 1 Ir (×2); C to 1 Al; O to 1 Al", "H*": "H to 1 Ir"}, "along_the_path": {"before": {"eV_against_the_top_on_the_structures_mesh": -0.38, "parting_C7–H8_Å": 1.11, "bonded": "C to 2 Al and 1 Ir (×2); C to 1 Ir; O to 1 Al"}, "top": {"eV_against_the_top_on_the_structures_mesh": 0.0, "parting_C7–H8_Å": 1.53, "bonded": "C to 2 Al and 1 Ir (×2); C to 1 Ir; H to 1 Ir; O to 1 Al"}, "after": {"eV_against_the_top_on_the_structures_mesh": -0.27, "parting_C7–H8_Å": 2.73, "bonded": "C to 2 Al and 1 Ir (×2); C to 1 Ir; H to 1 Ir; O to 1 Al"}}, "at_the_top": {"bonds_to_the_slab_Å": {"C1–Ir(s)": [2.13], "C1–Al(s)": [2.33, 2.34], "C3–Ir(s)": [2.08], "C3–Al(s)": [2.3, 2.33], "C4–Ir(s)": [2.21], "H8–Ir(s)": [1.77], "O11–Al(s)": [1.85]}, "own_bonds_Å": {"C1–C3": 1.38, "C3–C4": 1.44, "C4–C6": 1.49, "C6–C7": 1.39, "C6–O11": 1.32}, "bader_charge_e": -1.51, "bader_charges_e": {"C1": -0.44, "C3": -0.56, "C4": -0.07, "C6": 0.69, "C7": -0.08, "O11": -1.31}, "work_function_eV": {"clean": 5.22, "with_it": 4.73}, "d_band_centre_of_the_bonded_atoms_when_clean_eV": -1.69, "largest_move_of_a_slab_atom_Å": 0.52, "wavenumbers_cm-1": "614i 121 149 231 255 334 353 391 403 437 511 514 555 634 645 789 794 822 896 922 968 989 1096 1099 1212 1285 1366 1493 1503 2995 3012 3043 3139", "structure_Å": "C1 0.00 0.00 1.42; H2 0.38 -0.24 2.43; C3 -1.12 0.80 1.36; C4 -2.17 1.53 2.03; H5 -3.00 0.95 2.45; C6 -2.00 2.90 2.56; C7 -0.76 3.38 2.95; H8 -0.40 3.79 1.52; H9 -0.70 4.39 3.38; H10 0.04 2.68 3.22; O11 -2.99 3.75 2.33; Al(s) 0.40 1.69 -0.12; Al(s) -1.49 -0.98 -0.10; Ir(s) 1.14 -0.84 -0.17; Ir(s) -2.29 1.58 -0.17; Ir(s) -0.53 4.11 -0.22; Al(s) -3.23 4.06 0.52"}}, "run_times": ["a search for a fragment's poses with the learned potential PET-MAD (75 atoms): 448 s on 16 vCPUs (AMD EPYC).", "a search for a step's saddles with the learned potential PET-MAD (75 atoms): 729 s on 16 vCPUs (AMD EPYC).", "rev-vdW-DF2 search for a saddle and its ends in our DFT code, with the learned potential PET-MAD choosing the steps, 2 runs (75 atoms): 801 to 3,203 s each on 16 vCPUs (Intel Xeon).", "rev-vdW-DF2 relaxation of a slab in our DFT code (64 atoms): 18 s on 16 vCPUs (AMD EPYC).", "rev-vdW-DF2 single point on a slab in our DFT code, with a search for lower electronic states, 3 runs (64 to 75 atoms): 13 to 611 s each on 16 vCPUs (AMD EPYC, Intel Xeon).", "r²SCAN+rVV10 single point on a slab in our DFT code, with a search for lower electronic states, 2 runs (64 to 75 atoms): 79 to 191 s each on 16 vCPUs (AMD EPYC).", "optB88-vdW single point on a slab in our DFT code, with a search for lower electronic states, 2 runs (64 to 75 atoms): 30 to 49 s each on 16 vCPUs (AMD EPYC, Intel Xeon).", "RPBE single point on a slab in our DFT code, with a search for lower electronic states, 2 runs (64 to 75 atoms): 19 to 35 s each on 16 vCPUs (AMD EPYC).", "searches for saddles and their ends with a learned potential, and not DFT (75 atoms): 12 s on one shared H100.", "rev-vdW-DF2 force constants of an adsorbate by finite differences in our DFT code, 2 runs (75 atoms): 290 to 409 s each on 16 vCPUs (AMD EPYC)."]}